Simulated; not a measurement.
{"formula": "Hf2Ni4GaAl", "space_group": "P-3m1", "property": "electric field gradients and quadrupole couplings", "method": {"name": "r²SCAN", "program": "our DFT code", "known_error": "In our tests on 74 crystals, 83 quadrupole couplings of various elements lay typically 10% from the measured ones, and within 25% four times in five, though small ones can be far off."}, "notes": ["The gradients are for atoms at rest. Vzz is the tensor's principal value of largest size. A coupling is the size of eQVzz/h, for the isotope's tabulated quadrupole moment Q (Stone, IAEA, INDC(NDS)-0833, 2021). A site's number counts its element's sites in the structure's order.", "Spin–orbit coupling is left out, which can move the gradients at and beside Hf. In our tests it moved some heavy elements' by next to nothing, and Bi's in Bi₂Se₃ by over half."], "caution": "Some of these results are doubtful; see the notes after them.", "values": {"sites": {"Hf": {"Vzz_1e21_V_per_m2": -16.1, "asymmetry": 0.0, "isotope": "177Hf", "quadrupole_coupling_size_MHz": 1309, "highest_NQR_line_MHz": 280}, "Ni1": {"Vzz_1e21_V_per_m2": -3.22, "asymmetry": 0.0, "isotope": "61Ni", "quadrupole_coupling_size_MHz": 12.6, "highest_NQR_line_MHz": 6.31}, "Ni2": {"Vzz_1e21_V_per_m2": -3.72, "asymmetry": 0.0, "isotope": "61Ni", "quadrupole_coupling_size_MHz": 14.6, "highest_NQR_line_MHz": 7.28}, "Ga": {"Vzz_1e21_V_per_m2": 11.3, "asymmetry": 0.0, "isotope": "69Ga", "quadrupole_coupling_size_MHz": 46.5, "highest_NQR_line_MHz": 23.3}, "Al": {"Vzz_1e21_V_per_m2": 4.02, "asymmetry": 0.0, "Vzz_axis": "along c", "isotope": "27Al", "quadrupole_coupling_size_MHz": 14.3, "highest_NQR_line_MHz": 4.28}}}, "structure": {"cell": {"a": 4.043, "c": 8.003}, "sites": [["Hf", "2d", "1/3", "2/3", 0.2497], ["Ni", "2d", "1/3", "2/3", 0.5842], ["Ni", "2d", "1/3", "2/3", 0.9145], ["Ga", "1a", 0, 0, 0], ["Al", "1b", 0, 0, 0.5]], "relaxed_in": "r²SCAN", "starting_structure": "a calculated one from the Open Quantum Materials Database"}, "ground_state": {"method": "r²SCAN", "program": "our DFT code", "energy_above_hull_meV_per_atom": 0, "magnetic_order": "none"}, "notes_on_the_results": {"notes": ["By Löwdin's projections, Al's p orbital along the axis of Vzz holds 0.79 electrons, and the two across it 0.94 each on average. These counts move charge from anions to cations, so they compare only between sites with like neighbours, and to about 0.03 electron. In our tests an imbalance of under 0.2 electron followed the gradient poorly.", "The gradient at Ni1 and Ni2 is less sure than the known error says. In our repeats of gradients over 0.3 × 10²¹ V/m² that passed our other checks, our DFT code's and VASP's sizes differed by over a quarter at 17 of 48 sites of Ni and 12 of 44 of Ir, against 4% of all others.", "At Hf, Ni1, Ni2 and Ga, a coarser mesh of k-points may change the gradient by up to a quarter, or by 0.04 × 10²¹ V/m² where it is small."]}, "run_times": {"this_property": ["Our DFT code, r²SCAN single point with electric field gradients, 2 runs (8 atoms): 14 s (1,944 k-points) and 36 s (4,000 k-points) on 16 vCPUs.", "Our DFT code, r²SCAN single point (8 atoms, 882 k-points): 40 s on 4 vCPUs (AMD EPYC).", "Together these used 16 vCPU-minutes."]}}